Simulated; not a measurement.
{"formula": "Ce2AuP3", "space_group": "Pnma", "property": "relaxed structure and formation energy", "method": {"name": "r²SCAN", "program": "dft", "known_error": "On compounds other than oxides and halides in our tests, it missed measured formation enthalpies by 0.06 eV per atom and volumes by 1.6% on average. Its competing phases and elements may have used any of our builds. Put on one zero, their energies agreed within 0.13 meV per atom in nine of ten, but about one magnetic run in fifty ended in another state."}, "notes": ["A learned potential took the relaxation's first steps, and DFT finished it. No distortion of lower symmetry was looked for, except any that an order of spins or orbitals brings, so the crystal may be unstable against one.", "The values with spin–orbit coupling rest on a further run, with no atom moved and the spins started along c. All the others leave it out.", "The hull is built from a list of measured and predicted phases of these elements, in the same method. Most of those were relaxed by a learned potential and then loosely by DFT, which in a few left the potential's cell as it was.", "In our tests the cohesive energies of 22 transition metals missed by 0.4 eV per atom on average, and a compound carries its elements' errors in proportion.", "The states at the Fermi level are averaged over about 0.1 eV.", "A label such as Ce1 counts that element's sites, in the structure's order.", "The formation energy is relative to fcc Ce, fcc Au and black P (measured enthalpies usually start from red P or else from white P, which lies higher).", "Our list of phases has no other structure of this formula, so none was compared.", "r²SCAN leaves the 4f electron of trivalent Ce at the Fermi level, which can make an insulator a metal. A partly filled 4f shell has several states in r²SCAN, and a calculation can end in one that is up to 0.1 eV per atom above the lowest.", "r²SCAN can give a metal moments that are too large, or that the real one lacks, and can choose the wrong order.", "The moment on Ce is the spin alone, without the orbital moment, which opposes the spin and is usually larger."], "caution": "Some of these results are doubtful; see the notes after them.", "structure": {"cell": {"a": 7.714, "b": 4.215, "c": 16.162}, "sites": [["Ce", "4c", 0.099, 0.25, 0.2048], ["Ce", "4c", 0.2381, 0.25, 0.4764], ["Au", "4c", 0.0078, 0.25, 0.6489], ["P", "4c", 0.0307, 0.25, 0.9063], ["P", "4c", 0.201, 0.25, 0.7984], ["P", "4c", 0.3853, 0.25, 0.0885]], "relaxed_in": "r²SCAN", "before_relaxation": {"source": "a measured one from the Crystallography Open Database", "space_group": "Pnma", "cell": {"a": 7.741, "b": 4.211, "c": 16.123}, "sites": [["Ce", "4c", 0.0975, 0.25, 0.2052], ["Ce", "4c", 0.2354, 0.25, 0.4763], ["Au", "4c", 0.0099, 0.25, 0.6491], ["P", "4c", 0.0311, 0.25, 0.9062], ["P", "4c", 0.2026, 0.25, 0.7991], ["P", "4c", 0.3842, 0.25, 0.0891]]}}, "values": {"formation_energy_eV_per_atom": -1.234, "energy_above_hull_meV_per_atom": 0, "cohesive_energy_eV_per_atom": 4.82, "band_gap_eV": 0.0, "states_at_fermi_level_per_eV_per_atom": 0.35, "unenhanced_sommerfeld_coefficient_mJ_per_K2_per_mol_of_atoms": 0.82, "density_g_per_cm3": 7.21, "volume_Å3_per_atom": 21.89, "magnetic_order": "ferromagnetic", "kind_of_order_is_decided_in_this_method": false, "net_moment_μB_per_formula_unit": 1.93, "formation_energy_with_spin_orbit_eV_per_atom": -1.238, "band_gap_with_spin_orbit_eV": 0.0, "states_at_fermi_level_with_spin_orbit_per_eV_per_atom": 0.38, "dimensions_of_bonding": 3, "is_polar": false, "nearest_neighbours_Å": {"P–P": 2.18, "Au–P": 2.46, "Ce–P": 2.9}, "neighbours": {"Ce1": "7 P at 2.90 to 3.13 Å and 2 Au at 3.27 Å [1 more P at 3.73 Å]", "Ce2": "6 P at 2.92 to 2.98 Å and 3 Au (1 at 3.31 and 2 at 3.48 Å) [CeP₆ octahedron, angles 78 to 115°; 2 more P at 3.60 Å]", "Au": "4 P (2 at 2.46, 1 at 2.51 and 1 at 2.84 Å) and 5 Ce (2 at 3.27, 1 at 3.31 and 2 at 3.48 Å)", "P1": "1 P at 2.18 Å and 5 Ce (2 at 2.94, 1 at 2.95 and 2 at 2.98 Å)", "P2": "1 P at 2.18 Å, 2 Au at 2.51 and 2.84 Å and 4 Ce (2 at 3.02 and 2 at 3.13 Å)", "P3": "2 Au at 2.46 Å (118° apart) and 4 Ce (1 at 2.90, 1 at 2.92 and 2 at 2.94 Å)"}, "lowest_mixture_of_other_formulas": [{"formula": "CeP", "space_group": "Fm-3m", "share_of_atoms": 0.667, "formation_energy_eV_per_atom": -1.767, "structure_is_from": "the Materials Project"}, {"formula": "AuP", "space_group": "Imma", "share_of_atoms": 0.333, "formation_energy_eV_per_atom": -0.157, "structure_is_from": "Alexandria"}], "energy_above_that_mixture_meV_per_atom": -4}, "measured": ["Measured at an unlisted temperature: a = 7.741 Å, b = 4.211 Å and c = 16.123 Å (Eschen et al., Zeitschrift für anorganische und allgemeine Chemie, 2001; COD 1510086). The relaxed volume is the same. In the measured cell, the relaxed fractional coordinates put every atom within 0.03 Å of its measured place.", "Measured: volume 21.90 Å³/atom (diffraction)."], "notes_on_the_results": {"notes": ["Through its 7 P, Ce1 shares faces with 2 Ce, edges with 5 Ce and 4 Au, and corners with 7 Ce and 2 Au. Through its 6 P, Ce2 shares edges with 9 Ce and 1 Au, and corners with 3 Ce (Ce–P–Ce 160 to 161°) and 4 Au. Through its 4 P, Au shares edges with 5 Ce, and corners with 6 Ce and 4 Au (Au–P–Au 118 to 141°).", "The relaxed crystal is itself among the listed phases, one from the Materials Project, and the Materials Project or the COD lists a sample in its space group.", "The magnetic order is undecided, since the lowest states are too close to rank with confidence."]}, "run_times": {"relaxation_and_ground_state": ["r²SCAN single point (24 atoms, 16 k-points, spin-polarised): 4.7 min on 4 vCPUs (AMD EPYC).", "r²SCAN single point, 49 runs (spin-polarised): from 2.5 min (24 atoms, 100 k-points, light settings) to 70 min (48 atoms, 48 k-points, light settings) on 16 vCPUs (AMD EPYC), summing to 9.6 h.", "r²SCAN relaxation, with its SCF unconverged, 5 runs (spin-polarised): from 5.4 min (24 atoms, 80 k-points) to 1.7 h (48 atoms, 50 k-points) on 16 vCPUs (AMD EPYC), summing to 5.0 h.", "r²SCAN relaxation, 3 runs (24 atoms, spin-polarised): from 17 min (180 k-points, 6 steps) to 63 min (80 k-points, 11 steps) on 16 vCPUs (AMD EPYC), summing to 98 min.", "r²SCAN single point, 8 runs: from 12 s (24 atoms, 100 k-points, light settings) to 9.6 min (48 atoms, 48 k-points, spin-polarised, light settings) on 16 vCPUs (AMD EPYC), summing to 35 min.", "r²SCAN single point, 2 runs (48 atoms, 108 k-points, spin-polarised): 6.5 to 13 min each on 32 vCPUs (AMD EPYC).", "r²SCAN relaxation, 3 runs (48 atoms, spin-polarised): from 6.8 min (48 k-points, 6 steps) to 12 min (50 k-points, 7 steps) on 16 vCPUs (AMD EPYC), summing to 30 min.", "r²SCAN relaxation, out of memory, 2 runs (48 atoms, 50 k-points, spin-polarised): 4 to 6 s each on 32 vCPUs (AMD EPYC).", "r²SCAN single point with band energies (24 atoms, 180 k-points, bands at 196 k-points, spin-polarised): 6.3 min on 16 vCPUs (AMD EPYC).", "r²SCAN single point with density of states (24 atoms, 42 k-points, 336-point k-mesh for the density of states, spin-polarised): 1.8 min on 16 vCPUs (AMD EPYC).", "r²SCAN+SOC single point with density of states (24 atoms, 42 k-points, 336-point k-mesh for the density of states): 7.6 min on 16 vCPUs (AMD EPYC).", "Together these used 293 vCPU-hours."]}}